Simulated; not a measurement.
{"material": "amorphous Zr₀.₆Si₀.₄O₁.₂₂N₀.₅₂ on GaN", "family": "amorphous insulators on GaN and silicon carbide", "design": {"channel": "GaN", "host": "Zr", "guest": "Si", "share": 0.4, "nitrogen": 0.3}, "what": "one cell of amorphous Zr₀.₆Si₀.₄O₁.₂₂N₀.₅₂", "formula": "Zr24N20O50Si16", "method": "Quenched from the melt with the learned potential PET-MAD, which also gave the vibrations, and relaxed with its cell in r²SCAN (our DFT code). The gap with vibrations is from one snapshot, so its difference from the gap at rest is noisy. A gap is at Γ. It passes over one filled level for every 20 anions, and up to as many empty ones that are spread over fewer than ten atoms. The optical permittivity is from r²SCAN in VASP.", "check_against_measurements": {"summary": "Barriers for holes were compared with 18 photoemission values from three groups, mostly of simple oxides on GaN. A change of insulator within one group's values was 0.63 eV off, against 1.03 eV for predicting no change, but among the metal oxides alone it was hardly better than predicting no change. Barriers for electrons failed the same check (1.6 eV off, no better than no change), and oxynitrides, the interface's own dipole and the other properties are unchecked.", "properties": {"barrier for holes": {"bar": "missed, with an error in a change of 0.63 eV, where 0.5 was allowed and predicting no change gives 1.03", "least_change_taken_as_resolved": "0.65 eV"}}, "failed": {"barrier for electrons": "an error in a change of 1.63 eV, against a bar of 0.50 and 1.60 for predicting no change"}}, "known_limit": "Against 12 measured cases on GaN and SiC, ten of this method's conduction edges were within about 0.8 eV, as often high as low. MgO's was about 3 eV too low, and that of an oxide of Al and Ti 1.5 eV too high. So a change in the barrier for electrons between insulators was no better than predicting none.", "caveats": ["By our own rule, a cell is partly crystallised if its cations' strongest Bragg peak is over half a perfect crystal's. Glassy ones have 0.15 to 0.4 of it, and some lie between.", "The hybrid's gaps of these glasses can miss those of real films by about 2 eV either way. Silica's is 9.9 eV against a measured 8.9 (Afanas'ev and Stesmans, 2000), and MgO's barriers on GaN are 2.3 eV for holes and 0.1 for electrons, against a measured 1.2 and 2.8 (Supardan and colleagues, 2019)."], "quench_ps": 13.8, "partly_crystallised": false, "density_g_cm3": 4.401, "optical_permittivity_zz": 4.362, "gap_ev": {"r2scan": 3.493, "hse06": 4.423, "dielectric_dependent_pbe0": 5.004, "dielectric_dependent_pbe0_with_vibrations": 4.779}, "cations": {"Si": {"anions_around": 4.0, "median_bond_angstrom": 1.677}, "Zr": {"anions_around": 6.583, "median_bond_angstrom": 2.179}}, "largest_force_left_ev_angstrom": 0.031, "structure_from_learned_potential": {"lattice_angstrom": [[11.225, 0.0, 0.0], [0.0, 11.225, 0.0], [0.0, 0.0, 11.225]], "sites_fractional": [["O", 0.2816, 0.5534, 0.7715], ["Zr", 0.8166, 0.8863, 0.4782], ["O", 0.9522, 0.6693, 0.2068], ["N", 0.915, 0.888, 0.322], ["N", 0.5873, 0.6503, 0.9684], ["Zr", 0.6342, 0.4705, 0.6429], ["Zr", 0.8773, 0.397, 0.756], ["Zr", 0.3424, 0.3573, 0.8235], ["Zr", 0.8684, 0.9756, 0.1572], ["O", 0.0079, 0.558, 0.7794], ["Zr", 0.3008, 0.8674, 0.7934], ["O", 0.4563, 0.2787, 0.1543], ["N", 0.7439, 0.3147, 0.253], ["O", 0.3441, 0.605, 0.0378], ["O", 0.1091, 0.1775, 0.5434], ["O", 0.2895, 0.5486, 0.277], ["Si", 0.8849, 0.1368, 0.6061], ["N", 0.0653, 0.5247, 0.0701], ["O", 0.2125, 0.333, 0.1806], ["O", 0.6896, 0.0946, 0.1712], ["Si", 0.4492, 0.7028, 0.0253], ["Si", 0.5469, 0.7169, 0.8318], ["Zr", 0.0597, 0.9224, 0.9479], ["O", 0.9557, 0.337, 0.9172], ["N", 0.4485, 0.2115, 0.7997], ["N", 0.9028, 0.1631, 0.1074], ["O", 0.74, 0.857, 0.1167], ["Si", 0.3077, 0.0837, 0.0201], ["N", 0.4021, 0.7932, 0.3922], ["O", 0.906, 0.6853, 0.9686], ["Zr", 0.5468, 0.1986, 0.9504], ["Si", 0.7684, 0.2187, 0.1436], ["O", 0.6812, 0.1004, 0.862], ["O", 0.7158, 0.0376, 0.3965], ["O", 0.2882, 0.104, 0.4143], ["Zr", 0.865, 0.1475, 0.9165], ["N", 0.2783, 0.0807, 0.6642], ["Si", 0.3828, 0.558, 0.6664], ["N", 0.3464, 0.5792, 0.5202], ["O", 0.8217, 0.6965, 0.4542], ["Si", 0.0356, 0.9154, 0.6164], ["O", 0.3373, 0.7902, 0.6335], ["O", 0.7238, 0.3132, 0.6659], ["O", 0.6303, 0.7527, 0.3293], ["Zr", 0.1013, 0.5422, 0.2587], ["Zr", 0.6383, 0.9747, 0.7274], ["Si", 0.2106, 0.0671, 0.5272], ["Si", 0.6138, 0.0648, 0.2958], ["N", 0.5124, 0.6345, 0.708], ["O", 0.057, 0.1225, 0.9293], ["O", 0.7103, 0.2723, 0.0175], ["Zr", 0.2326, 0.7596, 0.4677], ["O", 0.1823, 0.3207, 0.7531], ["Zr", 0.3608, 0.4401, 0.1134], ["Zr", 0.1211, 0.1611, 0.7569], ["N", 0.9343, 0.1964, 0.7329], ["O", 0.6105, 0.3725, 0.4835], ["O", 0.6086, 0.6047, 0.4998], ["O", 0.9744, 0.4238, 0.5954], ["O", 0.4807, 0.3884, 0.9562], ["O", 0.5299, 0.1119, 0.6023], ["O", 0.1724, 0.4268, 0.4212], ["O", 0.2619, 0.2111, 0.9599], ["Zr", 0.104, 0.3057, 0.0265], ["Si", 0.5007, 0.8143, 0.2818], ["O", 0.3892, 0.3694, 0.3703], ["N", 0.8124, 0.5032, 0.1067], ["N", 0.1547, 0.9222, 0.5206], ["O", 0.2711, 0.0874, 0.1584], ["O", 0.4422, 0.4226, 0.6793], ["Zr", 0.5014, 0.7512, 0.5426], ["O", 0.4503, 0.0676, 0.0122], ["Si", 0.7012, 0.6447, 0.3965], ["Zr", 0.951, 0.6339, 0.6078], ["O", 0.1549, 0.7673, 0.8765], ["O", 0.4593, 0.9747, 0.7592], ["Zr", 0.3463, 0.1983, 0.2781], ["O", 0.0992, 0.6468, 0.5171], ["O", 0.9498, 0.0187, 0.5508], ["O", 0.7561, 0.0702, 0.6238], ["O", 0.724, 0.5236, 0.3246], ["Zr", 0.6593, 0.1996, 0.5102], ["O", 0.7175, 0.4549, 0.8434], ["N", 0.8761, 0.9601, 0.9408], ["Si", 0.9283, 0.594, 0.0783], ["N", 0.9595, 0.4326, 0.3128], ["Zr", 0.651, 0.4798, 0.0054], ["O", 0.0839, 0.9607, 0.7473], ["O", 0.5286, 0.9551, 0.2665], ["O", 0.5337, 0.4902, 0.1677], ["O", 0.2306, 0.4255, 0.9614], ["O", 0.6383, 0.8664, 0.5647], ["Zr", 0.7706, 0.805, 0.9569], ["Si", 0.8236, 0.4437, 0.2479], ["Zr", 0.57, 0.3695, 0.3032], ["Si", 0.4206, 0.1063, 0.699], ["O", 0.133, 0.7371, 0.3032], ["Si", 0.3072, 0.4832, 0.4097], ["N", 0.0358, 0.8843, 0.1199], ["O", 0.7944, 0.5458, 0.6524], ["O", 0.2459, 0.9792, 0.9393], ["N", 0.6588, 0.8175, 0.8103], ["O", 0.4655, 0.7706, 0.15], ["Zr", 0.141, 0.5867, 0.8925], ["Si", 0.0146, 0.8027, 0.2464], ["O", 0.8632, 0.2237, 0.4915], ["N", 0.9288, 0.8122, 0.6248], ["Zr", 0.021, 0.3322, 0.4627], ["N", 0.5411, 0.1841, 0.3497], ["N", 0.4186, 0.7792, 0.8952]]}, "structure_after_r2scan": {"lattice_angstrom": [[11.056, -0.058, -0.277], [-0.058, 11.44, 0.156], [-0.277, 0.156, 11.103]], "sites_fractional": [["O", 0.2919, 0.5424, 0.7831], ["Zr", 0.8157, 0.8758, 0.4693], ["O", 0.9512, 0.6864, 0.2177], ["N", 0.9206, 0.8938, 0.3249], ["N", 0.5859, 0.6444, 0.9745], ["Zr", 0.6368, 0.4627, 0.6415], ["Zr", 0.8897, 0.3962, 0.7607], ["Zr", 0.3406, 0.3551, 0.8311], ["Zr", 0.8724, 0.9834, 0.1578], ["O", 0.0144, 0.5538, 0.7834], ["Zr", 0.2984, 0.8694, 0.7881], ["O", 0.426, 0.3071, 0.1635], ["N", 0.7291, 0.3383, 0.21], ["O", 0.3319, 0.6067, 0.0274], ["O", 0.0997, 0.1664, 0.5377], ["O", 0.2745, 0.5494, 0.2964], ["Si", 0.8836, 0.1316, 0.6053], ["N", 0.0902, 0.5611, 0.0905], ["O", 0.1931, 0.3188, 0.2016], ["O", 0.6949, 0.1073, 0.1629], ["Si", 0.4466, 0.6975, 0.0228], ["Si", 0.5496, 0.7148, 0.834], ["Zr", 0.0548, 0.9031, 0.9485], ["O", 0.9788, 0.3234, 0.9202], ["N", 0.4473, 0.2114, 0.7918], ["N", 0.9198, 0.1713, 0.1155], ["O", 0.7379, 0.8667, 0.1257], ["Si", 0.3052, 0.0824, 0.0123], ["N", 0.4006, 0.7969, 0.39], ["O", 0.9301, 0.7164, 0.9743], ["Zr", 0.5595, 0.1913, 0.9356], ["Si", 0.7801, 0.228, 0.1308], ["O", 0.6835, 0.0895, 0.8549], ["O", 0.7136, 0.0341, 0.3902], ["O", 0.2819, 0.1008, 0.4134], ["Zr", 0.8677, 0.14, 0.9056], ["N", 0.2749, 0.0695, 0.6668], ["Si", 0.3882, 0.5546, 0.6765], ["N", 0.3407, 0.5824, 0.5302], ["O", 0.8195, 0.6908, 0.4489], ["Si", 0.0347, 0.9108, 0.6178], ["O", 0.3473, 0.7944, 0.632], ["O", 0.7302, 0.3165, 0.6832], ["O", 0.6273, 0.7592, 0.3309], ["Zr", 0.0874, 0.5636, 0.3019], ["Zr", 0.6384, 0.9678, 0.7237], ["Si", 0.2038, 0.0622, 0.5256], ["Si", 0.6124, 0.0679, 0.2827], ["N", 0.5197, 0.6332, 0.7094], ["O", 0.0551, 0.1013, 0.9358], ["O", 0.737, 0.2627, 0.9889], ["Zr", 0.2375, 0.7628, 0.4696], ["O", 0.1968, 0.311, 0.7294], ["Zr", 0.3225, 0.4591, 0.1386], ["Zr", 0.1327, 0.1557, 0.7649], ["N", 0.9416, 0.1904, 0.7326], ["O", 0.6198, 0.3659, 0.4782], ["O", 0.6025, 0.5967, 0.4899], ["O", 0.9761, 0.4178, 0.5994], ["O", 0.5111, 0.3684, 0.9512], ["O", 0.5207, 0.1061, 0.5946], ["O", 0.1688, 0.4209, 0.4395], ["O", 0.2522, 0.198, 0.9307], ["Zr", 0.101, 0.2563, 0.0455], ["Si", 0.4953, 0.8198, 0.2764], ["O", 0.3869, 0.3696, 0.3872], ["N", 0.8274, 0.5266, 0.0962], ["N", 0.1501, 0.9191, 0.5219], ["O", 0.2447, 0.1074, 0.1396], ["O", 0.4488, 0.4229, 0.6839], ["Zr", 0.5079, 0.7441, 0.5416], ["O", 0.4498, 0.0861, 0.0285], ["Si", 0.6947, 0.6418, 0.3889], ["Zr", 0.9532, 0.6231, 0.603], ["O", 0.1609, 0.7632, 0.8718], ["O", 0.4638, 0.9779, 0.7687], ["Zr", 0.331, 0.2033, 0.2763], ["O", 0.0856, 0.6363, 0.4786], ["O", 0.9362, 0.0088, 0.5569], ["O", 0.7491, 0.0778, 0.6269], ["O", 0.7151, 0.5305, 0.308], ["Zr", 0.6506, 0.1929, 0.503], ["O", 0.7329, 0.4715, 0.8439], ["N", 0.8699, 0.9572, 0.9456], ["Si", 0.9491, 0.6167, 0.0833], ["N", 0.949, 0.4382, 0.3208], ["Zr", 0.6604, 0.4754, 0.9969], ["O", 0.0818, 0.9585, 0.7497], ["O", 0.5252, 0.958, 0.2523], ["O", 0.4986, 0.5089, 0.1849], ["O", 0.2283, 0.4084, 0.9752], ["O", 0.6419, 0.8621, 0.5646], ["Zr", 0.7673, 0.8036, 0.9711], ["Si", 0.8202, 0.4586, 0.2349], ["Zr", 0.5603, 0.3775, 0.2938], ["Si", 0.4202, 0.1036, 0.6978], ["O", 0.1487, 0.7598, 0.3009], ["Si", 0.3049, 0.4771, 0.4283], ["N", 0.039, 0.8999, 0.1262], ["O", 0.7987, 0.542, 0.6431], ["O", 0.2506, 0.9695, 0.942], ["N", 0.6621, 0.8147, 0.8137], ["O", 0.4569, 0.7681, 0.1469], ["Zr", 0.1535, 0.5852, 0.9115], ["Si", 0.0223, 0.8164, 0.2509], ["O", 0.8548, 0.2205, 0.4894], ["N", 0.9388, 0.7982, 0.6176], ["Zr", 0.0154, 0.327, 0.4664], ["N", 0.5404, 0.1844, 0.3354], ["N", 0.4214, 0.7757, 0.8895]]}, "run_times": ["r²SCAN and HSE06 on the channel's crystal in our DFT code (4 atoms): 11 s on 16 vCPUs (Intel Xeon).", "melt, quench and vibrations of the glass with PET-MAD, 6 runs (110 atoms): 3,071 to 3,466 s each on 4 vCPUs (AMD EPYC).", "r²SCAN relaxation of the glass in our DFT code, 6 runs (110 atoms): 198 to 617 s each on 16 vCPUs (AMD EPYC, Intel Xeon).", "levels of the glass in our DFT code, once with HSE06 and twice with dielectric-dependent PBE0, 6 runs (110 atoms): 205 to 353 s each on 16 vCPUs (AMD EPYC, Intel Xeon).", "melt and quench of the insulator on the channel with PET-MAD, 10 runs (291 atoms): 1,126 to 1,804 s each on 16 vCPUs (AMD EPYC, Intel Xeon).", "r²SCAN relaxation of the stack in our DFT code, 10 runs (381 atoms): 379 to 1,571 s each on 16 vCPUs (Intel Xeon)."]}